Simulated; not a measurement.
{"fragment": "NH3", "formula": "H3N", "covered_by": "tmm*, 3 in the cell, or 2.9 a nm²", "abbreviations": {"tmm": "trimethylenemethane, C4H6"}, "face": "Ru(0001)", "about": "Part of a network of reactions for the thermal atomic layer deposition of Ru on itself. The slab was cut from the crystal at rev-vdW-DF2's lattice (a = 2.711, c = 4.276 Å), and is 6.4 Å thick, with its lowest 50% of atoms held. In rev-vdW-DF2's tests of this slab with Cl, CO and an adatom, a finer k-mesh than the energies' moved an energy of adsorption by up to 0.01 eV (0.5%), a wider cell (where the site was the same) by 0.01 eV (0.6%), and more held layers by 0.07 eV (3.3%), where the percentages are of those energies' mean size.", "method": "Plane-wave PAW DFT in our DFT code. rev-vdW-DF2 made the structures and vibrations, from starts that learned potentials proposed, and r²SCAN+rVV10, optB88-vdW and RPBE are single points on those structures. optB88-vdW is close kin to rev-vdW-DF2, so their agreement shows little. RPBE has no dispersion, so it binds large fragments too weakly, to the slab and to each other. A star marks what is adsorbed. Energies are electronic, with no zero-point energy unless they say so. PET-MAD ran with D3 dispersion. The slab is Ru64, with its lowest 32 atoms held, in a cell of 1.02 nm² by 25 Å, with a dipole correction. Its k-mesh is 2×2 shifted for structures and 3×3 shifted for energies, which are extrapolated from a Gaussian smearing of 0.2 eV. Each energy had a search for lower electronic states. rev-vdW-DF2's also tested for a magnet, and the other methods have spin only where it found one. In a bond or a structure the slab's atoms are marked (s) and the layer's (l), and z is from the slab's highest atom under the layer alone. Atoms count as bonded within 1.22 times the sum of their covalent radii plus 0.1 Å, and hollows of different stacking aren't told apart. Wavenumbers are with the slab held still, so by the reduced mass the stretch of a bond to one of its atoms is too low, by up to about half where that atom is much the lighter. The layer is held still too, so the stretch of a heavy atom's bond to one of its light atoms can be several times too low. The layer's copies are spectators, and whatever the equation names is added to them. Every structure has that same count, which stay whole on the slab but are arranged anew, and its energy is taken against the layer alone, as its own search arranged it, which needn't be the lowest way. What is added can squeeze the spectators into the rest of a small cell, which can cost more than on a wide face at this coverage. Only a metal atom that is added, bare or in a complex, may bond to spectators, and not if one of its ligands is their like. Any other bond to one counts as another species, and so as another step. Whether such a layer would form, or last at a process's temperature, isn't tested here.", "the_layer_alone_in_rev-vdW-DF2": {"copies_by_their_bonds": {"C to 1 Ru (×3)": 2, "C to 1 Ru (×4)": 1}}, "known_errors": ["Against 9 binding energies of H, O and small molecules on Ru, Rh and Ir, derived from measurements, the mean absolute error was 0.33 eV (29% of the mean size) in rev-vdW-DF2, 0.49 (43%) in r²SCAN+rVV10, 0.33 (29%) in optB88-vdW and 0.29 (25%) in RPBE. In rev-vdW-DF2, all of them were too strong. RPBE's error is mostly that of NH₃ and two alkanes, which it binds too weakly or not at all. In rev-vdW-DF2, 7 differences between them of over 0.2 eV (0.61 on average) were 25% off, and 100% had the right sign. So rev-vdW-DF2 missed our pass mark (0.2 eV and 25%, with differences under 50% off and 85% right in sign). Trends between faces are barely tested. No measured case had a halogen, a precursor or a large ligand, or was on Mo or a compound.", "That check is of clean faces. Among spectators only two values were checked, water's binding among O on Ru and CO's barrier to burning among O on Rh (with 0.44 of a layer, against the measured 0.5), and the mean absolute error was 0.18 eV (20% of the mean size) in rev-vdW-DF2, 0.33 (37%) in r²SCAN+rVV10, 0.18 (21%) in optB88-vdW and 0.27 (30%) in RPBE. These are too few for a pass.", "A lower arrangement may exist. A fragment that is no step's reactant has seldom had such a start.", "Of 161 random states and tops on covered faces, a search twice as long from another seed found one lower by over 0.1 eV for 29 (18%), by 1.12 eV at most, and only a higher one for 25. It found one for 1 of the 2 that had none.", "In 14 random cases with no spin in the narrower cells, VASP's r²SCAN+rVV10 gave the saddles' heights over their two ends within 0.008 eV of this program's on average (1.0% of their mean size), and 0.04 eV at worst."], "search": "The learned potential PET-MAD relaxed 72 starts, and then 32 changes to the lowest. Another learned potential relaxed the lowest again. DFT relaxed 5 of the proposed structures.", "reaction": "NH3(g) → NH3*", "its_energy_eV": {"covered": {"rev-vdW-DF2": -0.28, "r²SCAN+rVV10": -0.44, "optB88-vdW": -0.24, "RPBE": 0.65, "range": "1.09 eV, 271% of their mean size (0.20 eV without RPBE)", "signs": "differ, but only by RPBE's"}, "clean": {"rev-vdW-DF2": -1.19, "r²SCAN+rVV10": -1.3, "optB88-vdW": -1.17, "RPBE": -0.64}}, "rise_from_the_clean_face_eV": {"rev-vdW-DF2": 0.91, "r²SCAN+rVV10": 0.86, "optB88-vdW": 0.92, "RPBE": 1.29, "range": "0.43 eV, 43% of their mean size (0.06 eV without RPBE)", "signs": "agree"}, "in_rev-vdW-DF2": {"bonded": "N to 1 Ru", "bonded_on_the_clean_face": "N to 1 Ru", "bonds_to_the_slab_Å": {"N1–Ru(s)": [2.18]}, "own_bonds_Å": {"N1–H2": 1.02, "N1–H3": 1.02, "N1–H4": 1.02}, "bader_charge_e": 0.12, "bader_charges_e": {"N1": -1.01, "H2": 0.38, "H3": 0.37, "H4": 0.39}, "work_function_eV": {"the_layer_alone": 4.04, "with_it": 3.72}, "wavenumbers_cm-1": "204 256 303 350 564 583 1120 1562 1581 3323 3427 3444", "to_the_nearest_spectators_Å": ["H2–H(l) 1.60", "H4–H(l) 1.68", "H4–H(l) 2.27"], "structure_Å": "N1 0.00 0.00 2.14; H2 0.52 0.70 2.68; H3 0.36 -0.93 2.37; H4 -0.98 0.03 2.41; Ru(s) 0.14 0.28 -0.02; H(l) 0.91 2.24 2.64; H(l) -2.62 0.28 2.73; H(l) -1.33 2.26 2.65"}, "run_times": ["a search for a fragment's layers with the learned potential PET-MAD (124 atoms): 1,843 s on 16 vCPUs (AMD EPYC).", "anneals by molecular dynamics, and relaxations with a learned potential, and not DFT (94 atoms): 102 s on one shared H100.", "relaxations with a learned potential, and not DFT, 2 runs (94 to 98 atoms): 1 to 2 s each on one shared H100.", "rev-vdW-DF2 relaxation of a slab in our DFT code, 9 runs (94 to 98 atoms): 94 to 1,623 s each on 16 vCPUs (AMD EPYC, Intel Xeon).", "rev-vdW-DF2 single point on a slab in our DFT code, with a search for lower electronic states, 3 runs (94 to 98 atoms): 31 to 334 s each on 16 vCPUs (AMD EPYC).", "a search for a fragment's poses with the learned potential PET-MAD (68 atoms): 71 s on 16 vCPUs (AMD EPYC).", "a search for a fragment's poses among spectators with the learned potential PET-MAD (98 atoms): 298 s on 16 vCPUs (AMD EPYC).", "r²SCAN+rVV10 single point on a slab in our DFT code, with a search for lower electronic states, 2 runs (94 to 98 atoms): 135 to 348 s each on 16 vCPUs (AMD EPYC, Intel Xeon).", "optB88-vdW single point on a slab in our DFT code, with a search for lower electronic states, 2 runs (94 to 98 atoms): 54 to 70 s each on 16 vCPUs (AMD EPYC).", "RPBE single point on a slab in our DFT code, with a search for lower electronic states, 2 runs (94 to 98 atoms): 39 to 83 s each on 16 vCPUs (AMD EPYC, Intel Xeon).", "rev-vdW-DF2 force constants of an adsorbate by finite differences in our DFT code (98 atoms): 331 s on 16 vCPUs (AMD EPYC)."]}